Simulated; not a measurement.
{"formula": "TiTa2Ir", "space_group": "P4_2/mmc", "property": "relaxed structure and formation energy", "method": {"name": "r²SCAN", "program": "our DFT code", "known_error": "On alloys and other crystals with few anions or none in our tests, it missed measured formation enthalpies by 0.05 eV per atom and volumes by 1.5% on average. Its competing phases and elements may have used any of our builds. Put on one zero, their energies agreed within 0.13 meV per atom in nine of ten, but about one magnetic run in fifty ended in another state."}, "notes": ["A learned potential took the relaxation's first steps, and DFT finished it. No distortion of lower symmetry was looked for, except any that an order of spins or orbitals brings, so the crystal may be unstable against one.", "The values with spin–orbit coupling rest on a further run, with no atom moved and the spins started along c. All the others leave it out. In our tests on six compounds, our DFT code and VASP differed by 0.01 eV per atom on average in the coupling's effect on the formation energy.", "The hull is built from a list of measured and predicted phases of these elements, in the same method. Most of those were relaxed by a learned potential and then loosely by DFT, which in a few left the potential's cell as it was.", "In our tests the cohesive energies of 22 transition metals missed by 0.4 eV per atom on average, and a compound carries its elements' errors in proportion.", "The states at the Fermi level are averaged over about 0.1 eV.", "The formation energy is relative to ω-Ti (lower in r²SCAN than its usual form), bcc Ta and fcc Ir."], "caution": "Some of these results are doubtful; see the notes after them.", "values": {"formation_energy_eV_per_atom": -0.581, "energy_above_hull_meV_per_atom": 1, "cohesive_energy_eV_per_atom": 7.51, "band_gap_eV": 0.0, "states_at_fermi_level_per_eV_per_atom": 0.56, "unenhanced_sommerfeld_coefficient_mJ_per_K2_per_mol_of_atoms": 1.33, "density_g_per_cm3": 15.09, "volume_Å3_per_atom": 16.56, "magnetic_order": "antiferromagnetic", "kind_of_order_is_decided_in_this_method": false, "net_moment_μB_per_formula_unit": 0.0, "formation_energy_with_spin_orbit_eV_per_atom": -0.597, "band_gap_with_spin_orbit_eV": 0.0, "states_at_fermi_level_with_spin_orbit_per_eV_per_atom": 0.57, "dimensions_of_bonding": 3, "is_polar": false, "nearest_neighbours_Å": {"Ti–Ti": 2.54, "Ta–Ta": 2.55, "Ta–Ir": 2.84}, "neighbours": {"Ti": "2 Ti at 2.54 Å (180° apart), 4 Ir at 2.85 Å and 8 Ta at 3.13 Å", "Ta": "6 Ta (1 at 2.55, 1 at 2.56 and 4 at 3.11 Å), 4 Ir (2 at 2.84 and 2 at 2.85 Å) and 4 Ti at 3.13 Å", "Ir": "8 Ta (4 at 2.84 and 4 at 2.85 Å) and 4 Ti at 2.85 Å [icosahedron]"}, "lowest_mixture_of_other_formulas": [{"formula": "TiTa5Ir2", "space_group": "P-4m2", "share_of_atoms": 0.5, "formation_energy_eV_per_atom": -0.568, "structure_is_from": "OQMD"}, {"formula": "Ti3Ta3Ir2", "space_group": "R32", "share_of_atoms": 0.5, "formation_energy_eV_per_atom": -0.595, "structure_is_from": "OQMD"}], "energy_above_that_mixture_meV_per_atom": 1}, "structure": {"cell": {"a": 5.106, "c": 5.08}, "sites": [["Ti", "2e", 0, 0, 0.25], ["Ta", "4k", 0.2505, 0.5, 0.5], ["Ir", "2c", 0, 0.5, 0]], "relaxed_in": "r²SCAN", "before_relaxation": {"source": "a calculated one from the Open Quantum Materials Database", "space_group": "P4_2/mmc", "cell": {"a": 5.149, "c": 5.052}, "sites": [["Ti", "2e", 0, 0, 0.25], ["Ta", "4k", 0.2502, 0.5, 0.5], ["Ir", "2c", 0, 0.5, 0]]}}, "notes_on_the_results": {"notes": ["Another structure of this formula, one from OQMD in space group Ama2, lies 3 meV per atom below the crystal, which counts as a tie, and has nearly the same volume.", "The magnetic order is undecided, since the lowest states are too close to rank with confidence. DFT often gives a metal weak moments that the real one lacks, so this one's may not be real."]}, "run_times": {"relaxation_and_ground_state": ["The learned potential PET-MAD, first guess at the structure, which DFT may not use (8 atoms): 12 s on 4 vCPUs (AMD EPYC).", "Our DFT code, r²SCAN single point, 12 runs: from 10 s (8 atoms, 250 k-points, light settings) to 71 s (8 atoms, 640 k-points, spin-polarised) on 4 vCPUs (Intel Xeon), summing to 6.6 min.", "Our DFT code, r²SCAN single point, 9 runs (spin-polarised): from 8 s (16 atoms, 128 k-points, light settings) to 28 s (16 atoms, 5×5×5 k-mesh, light settings) on 16 vCPUs, summing to 2.5 min.", "Our DFT code, r²SCAN relaxation, 9 runs: from 6 s (8 atoms, 640 k-points, 4 steps) to 1.8 min (16 atoms, 384 k-points, spin-polarised, 4 steps) on 16 vCPUs, summing to 5.0 min.", "Our DFT code, r²SCAN single point (8 atoms, 250 k-points, spin-polarised, light settings): 2.6 min on 4 vCPUs (Intel Xeon).", "Our DFT code, r²SCAN single point with band energies (16 atoms, 384 k-points, bands at 108 k-points, spin-polarised): 75 s on 16 vCPUs (Intel Xeon).", "Our DFT code, r²SCAN single point with density of states (16 atoms, 64 k-points, 512-point k-mesh for the density of states, spin-polarised): 20 s on 16 vCPUs (AMD EPYC).", "Our DFT code, r²SCAN+SOC single point with density of states (16 atoms, 64 k-points, 512-point k-mesh for the density of states): 34 s on 16 vCPUs (AMD EPYC).", "Together these used 3.2 vCPU-hours."]}}